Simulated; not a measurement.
{"subject": "Diffusion of one Sn adatom at an A step (with a square microfacet) of Os(0001)", "series": ["Adatoms at an A step (with a square microfacet) of Os(0001), in which the adatom changes", "Sn adatoms at an A step (with a square microfacet) of metals' close-packed faces, in which the substrate's metal changes"], "substrate": "The cell has Os₁₀₈ and one adatom, in 8.19 × 19.40 Å at 90°, and is 24.6 Å high. It was cut from the hcp crystal (a = 2.731 Å in r²SCAN+rVV10, and r²SCAN+rVV10's c/a of 1.578), with close-packed rows along x, and its lowest 54 atoms are held. The slab is the vicinal (1 0 -1 8) face, whose straight steps have no kinks and lie only four or five rows apart. The clean slab was relaxed in each semilocal method, also from one random shake, which found nothing lower by over 0.02 eV. No other reconstruction was tried, whatever the real face does.", "method": {"r²SCAN+rVV10": "Plane-wave PAW in the DFT code, with a cutoff of 570 eV (the middle of a smooth one), 4 × 2 k-points shifted off Γ, Gaussian smearing of 0.15 eV extrapolated to zero, and a dipole correction. Sites and saddles were run without spin, unless a test of each found a lower magnetic state. Each site and saddle is converged to 0.03 eV/Å on DFT's own forces, and each saddle's DFT curvature along its path is negative or nearly zero, unless a doubt says otherwise. Forces had an SCF tolerance of 1e-6 eV an atom, which is looser than the default. Each energy had the default, and the program's search for lower electronic states.", "PBEsol": "Converged in the same way at its own lattice constant (-0.1%), with a cutoff of 420 eV. Its points began at r²SCAN+rVV10's, and it had no search of its own for other sites or paths.", "RPBE": "Converged in the same way at its own lattice constant (+1.2%), with a cutoff of 420 eV. Its points began at r²SCAN+rVV10's, and it had no search of its own for other sites or paths.", "search": "The learned potential PET-MAD-S v1.6.0, corrected to this case's 34 r²SCAN+rVV10 points, proposed the structures. From 18 unlike places it found 9 sites and traced 4 paths between sites, and 3 exchanges with one surface atom, of which DFT followed the lowest if it came within about 0.6 eV of the hops. Every energy here is DFT's, but which sites a saddle joins, and the stability of each point in other directions, rest on that corrected potential. An exchange that DFT didn't follow can still end far below the adatom's lowest site.", "left_out": "The energies have no zero-point or thermal part, and no spin–orbit coupling. The cell is neutral, and the surface has no defects but those named."}, "known_errors": ["Against 5 measured barriers along steps, r²SCAN+rVV10's median error is 35% (0.27 eV), and against 10 measured Ehrlich–Schwoebel barriers it is 0.15 eV (120% of their mean size), with 0.68 eV the worst. PBEsol's are 39% and 136%, and RPBE's 30% and 98%. Always guessing the median measured value would err by 18% and 0.05 eV (44%), so both miss our marks. It was noticed afterwards that one measured descent probably counts from a trap at the step's brink. Counted so, r²SCAN+rVV10's median error falls to 0.10 eV (85%), which still misses. Real steps have kinks, at which descent can be easier. On flat faces, mostly of metals, r²SCAN+rVV10's barriers have a median error of 26% against 87 measurements, which misses our mark of 20%.", "Against 26 measured adsorption energies of metal atoms, nearly all on metals, r²SCAN+rVV10's median error is 26% (0.53 eV; always guessing the measured median gives 15%), and it binds too strongly in 21. That misses our mark of 10%.", "A harder search from other starts, begun on another potential, was made for 7 random cases of this sort (1 slower one had not ended, and may do worse). It changed none of 27 barriers by over 0.03 eV, and 1 more had a value in only one of the searches. Rearranged structures are only met by chance, and it met one over 0.1 eV below the usual search's lowest in none of those cases.", "In 4 random cases at steps, one more layer with a finer k-mesh and more vacuum changed barriers by a mean of 0.02 eV (4% of their mean size) and at most 0.05 eV, and adsorption energies by a mean of 0.01 eV (1% or less of their mean size) and at most 0.01 eV. It changed one case's Ehrlich–Schwoebel barriers by more, from +0.09 to -0.06 eV by a hop, and from -0.07 to -0.16 by exchange. Wider terraces weren't tried. "], "meanings": "An adsorption energy is from the clean slab and the free atom, and is negative where the atom binds. The terrace's hop runs along the step, between the first and second rows behind the edge's own. A barrier for descending counts from the lowest site at the brink, or from the terrace's if the brink has none. An Ehrlich–Schwoebel barrier is the descent's saddle less that of the terrace's hop. In an exchange the adatom takes the place of an atom of the edge, and pushes it out to the step's foot. Exchange on the terrace and along the foot isn't covered, though on some (100) faces it is the terrace's easier move.", "energies_eV": {"barrier for hopping on the terrace": {"r²SCAN+rVV10": 0.124, "PBEsol": 0.116, "RPBE": 0.094}, "barrier for hopping along the step's foot": {"r²SCAN+rVV10": 0.629, "PBEsol": 0.605, "RPBE": 0.524}, "barrier for descending by a hop": {"r²SCAN+rVV10": 0.065, "PBEsol": 0.082, "RPBE": 0.026}, "Ehrlich–Schwoebel barrier, by a hop": {"r²SCAN+rVV10": 0.093, "PBEsol": 0.104, "RPBE": 0.04}, "energy at the step's foot, from the terrace": {"r²SCAN+rVV10": -1.292, "PBEsol": -1.257, "RPBE": -1.05}, "adsorption energy at the step's foot": {"r²SCAN+rVV10": -5.961, "PBEsol": -5.984, "RPBE": -4.893}}, "agreement_between_methods": ["The barrier for hopping along the step's foot spans 0.105 eV among these 3 methods, or 18% of their mean size.", "The adsorption energy at the step's foot spans 1.091 eV among these 3 methods, or 19% of their mean size.", "They agree on the sign of each energy that more than one of them gives."], "rates_per_second": {"about": "At 25, 100, 250 and 400 °C, for crossing one copy of that saddle from the site that its barrier counts from, by transition-state theory with no tunnelling or recrossing. Every method takes r²SCAN+rVV10's prefactors, which treat the adatom alone, on a held slab, as a quantum harmonic oscillator. The prefactors haven't been checked against measurements, and an error of 0.1 eV in a barrier changes a rate 49-fold at 25 °C and 5.6-fold at 400 °C.", "hopping on the terrace": {"prefactor": "1.4e12, 1.4e12, 1.4e12, 1.4e12 (from vibrations of 1.8, 1.9 and 4.5 THz at the site, and 2.4 and 4.7 THz across the saddle)", "note": "The barrier is under 3 kT from 100 °C in RPBE, and from 250 °C in r²SCAN+rVV10 and PBEsol. The motion is then no longer by separate hops, and the rate is only a scale.", "r²SCAN+rVV10": "1.1e10, 2.9e10, 8.8e10, 1.6e11", "PBEsol": "1.5e10, 3.7e10, 1.1e11, 1.9e11", "RPBE": "3.5e10, 7.4e10, 1.7e11, 2.7e11", "fastest_over_slowest": "3.2, 2.5, 1.9, 1.7"}, "hopping along the step's foot": {"prefactor": "3.2e12, 3.2e12, 3.2e12, 3.2e12 (from vibrations of 2.4, 3.4 and 4.0 THz at the site, and 2.4 and 4.3 THz across the saddle)", "r²SCAN+rVV10": "7.5e1, 1.0e4, 2.8e6, 6.2e7", "PBEsol": "1.9e2, 2.1e4, 4.7e6, 9.4e7", "RPBE": "4.4e3, 2.7e5, 2.8e7, 3.8e8", "fastest_over_slowest": "60, 26, 10, 6.1"}, "descending by a hop": {"prefactor": "1.1e12, 1.1e12, 1.1e12, 1.1e12 (from vibrations of 1.6, 1.7 and 4.5 THz at the site, and 2.4 and 4.7 THz across the saddle)", "note": "The barrier is under 3 kT from 25 °C in r²SCAN+rVV10 and RPBE, and from 100 °C in PBEsol. The motion is then no longer by separate hops, and the rate is only a scale.", "r²SCAN+rVV10": "8.4e10, 1.4e11, 2.5e11, 3.4e11", "PBEsol": "4.3e10, 8.2e10, 1.7e11, 2.6e11", "RPBE": "3.8e11, 4.7e11, 5.9e11, 6.8e11", "fastest_over_slowest": "8.8, 5.7, 3.5, 2.6"}}, "sites_and_saddles_in_r²SCAN+rVV10": {"terrace site": {"nearest_neighbours_A": "3 Os at 2.75", "distance_beyond_the_edge's_row_A": -3.01, "height_over_the_edge's_row_A": 2.25, "most_displaced_atom_of_the_slab": "Os, by 0.07 Å", "adatom's_Bader_charge_e": 0.46, "adatom's_Hirshfeld_moment_muB": 0.0, "cell's_moment_muB": 1.04, "change_in_the_work_function_eV": -0.15, "atoms_around_the_adatom_A": "Sn 0.00 0.00 0.00; Os 1.42 1.30 -1.97; Os -1.42 1.30 -1.97; Os 0.00 -1.14 -2.51; Os 0.00 3.49 -1.54; Os -2.74 -1.07 -2.52; Os 2.74 -1.07 -2.52"}, "saddle on the terrace": {"energy_over_the_terrace_site_eV": 0.124, "nearest_neighbours_A": "1 Os at 2.67, 1 Os at 2.70, 1 Os at 3.19", "distance_beyond_the_edge's_row_A": -3.49, "height_over_the_edge's_row_A": 2.32, "most_displaced_atom_of_the_slab": "Os, by 0.07 Å", "adatom's_Bader_charge_e": 0.48, "adatom's_Hirshfeld_moment_muB": 0.0, "cell's_moment_muB": 1.14, "change_in_the_work_function_eV": -0.15, "adatom's_rough_share_of_the_motion_along_the_path": 0.99, "atoms_around_the_adatom_A": "Sn 0.00 0.00 0.00; Os 0.81 -0.63 -2.47; Os -0.62 1.80 -1.92; Os -1.94 -0.58 -2.46; Os 2.16 1.76 -1.94; Os -0.58 -2.86 -3.00"}, "site at the brink": {"energy_over_the_terrace_site_eV": 0.152, "nearest_neighbours_A": "1 Os at 2.74, 2 Os at 2.75", "distance_beyond_the_edge's_row_A": -0.64, "height_over_the_edge's_row_A": 2.26, "most_displaced_atom_of_the_slab": "Os, by 0.07 Å", "adatom's_Bader_charge_e": 0.39, "adatom's_Hirshfeld_moment_muB": 0.0, "change_in_the_work_function_eV": -0.07, "atoms_around_the_adatom_A": "Sn 0.00 0.00 0.00; Os 0.00 -1.08 -2.52; Os 1.41 1.19 -2.04; Os -1.41 1.19 -2.04; Os 2.74 -1.03 -2.54; Os -2.74 -1.03 -2.54"}, "saddle of the descent by a hop": {"energy_over_the_terrace_site_eV": 0.217, "nearest_neighbours_A": "2 Os at 2.66", "distance_beyond_the_edge's_row_A": 0.17, "height_over_the_edge's_row_A": 2.28, "most_displaced_atom_of_the_slab": "Os, by 0.05 Å", "adatom's_Bader_charge_e": 0.39, "adatom's_Hirshfeld_moment_muB": 0.0, "change_in_the_work_function_eV": -0.1, "adatom's_rough_share_of_the_motion_along_the_path": 0.99, "atoms_around_the_adatom_A": "Sn 0.00 0.00 0.00; Os 1.40 0.35 -2.23; Os -1.40 0.35 -2.23; Os 0.00 -1.81 -2.73; Os 2.74 -1.83 -2.75; Os -2.74 -1.83 -2.75"}, "site at the step's foot": {"energy_over_the_terrace_site_eV": -1.292, "nearest_neighbours_A": "2 Os at 2.82, 3 Os at 2.83", "distance_beyond_the_edge's_row_A": 2.46, "height_over_the_edge's_row_A": 0.26, "most_displaced_atom_of_the_slab": "Os, by 0.06 Å", "adatom's_Bader_charge_e": 0.42, "adatom's_Hirshfeld_moment_muB": 0.0, "change_in_the_work_function_eV": -0.01, "atoms_around_the_adatom_A": "Sn 0.00 0.00 0.00; Os -1.40 -0.20 -2.44; Os 1.40 -0.20 -2.44; Os -1.38 -2.34 -0.77; Os 1.38 -2.34 -0.77; Os 0.00 2.09 -1.91; Os 0.00 -2.52 -2.94; Os 2.75 2.09 -1.97; Os -2.75 2.09 -1.97"}, "saddle along the step's foot": {"energy_over_the_terrace_site_eV": -0.663, "nearest_neighbours_A": "1 Os at 2.68, 1 Os at 2.81, 2 Os at 3.02", "distance_beyond_the_edge's_row_A": 2.82, "height_over_the_edge's_row_A": 0.3, "most_displaced_atom_of_the_slab": "Os, by 0.11 Å", "adatom's_Bader_charge_e": 0.44, "adatom's_Hirshfeld_moment_muB": 0.0, "change_in_the_work_function_eV": -0.02, "adatom's_rough_share_of_the_motion_along_the_path": 0.98, "atoms_around_the_adatom_A": "Sn 0.00 0.00 0.00; Os 0.00 -0.55 -2.62; Os 0.00 -2.66 -0.90; Os 1.37 1.74 -2.05; Os -1.37 1.74 -2.05; Os 2.74 -0.52 -2.53; Os -2.74 -0.52 -2.53; Os 2.74 -2.68 -0.91; Os -2.74 -2.68 -0.91"}}, "clean_surface": {"work_function_eV": {"r²SCAN+rVV10": 5.12, "PBEsol": 5.11, "RPBE": 4.85}}, "free_atom": {"moment_muB": {"r²SCAN+rVV10": 2.0, "PBEsol": 2.0, "RPBE": 2.0}, "has_fractional_occupations_in": ["PBEsol"]}, "run_times": ["r²SCAN+rVV10 relaxation of a bulk metal in the DFT code (2 atoms): 18 s on 8 vCPUs (AMD EPYC).", "r²SCAN+rVV10 relaxation of a clean slab (108 atoms): 120 s on one H100.", "search for sites and paths on the learned potential PET-MAD-S v1.6.0 (109 atoms): 301 s on 8 vCPUs (Intel Xeon).", "r²SCAN+rVV10 single points that steer the search in the DFT code, 4 runs (109 atoms): 13 to 30 s each on one H100.", "search for sites and paths on the learned potential PET-MAD-S v1.6.0, corrected to the DFT points so far, 4 runs (109 atoms): 179 to 928 s each on 8 vCPUs (AMD EPYC, Intel Xeon).", "r²SCAN+rVV10 points that settle a minimum, and its search for lower states, in the DFT code, 4 runs (109 atoms): 102 to 215 s each on one H100.", "r²SCAN+rVV10 points that settle a saddle, and its search for lower states, in the DFT code, 3 runs (109 atoms): 105 to 203 s each on one H100.", "r²SCAN+rVV10 single point of a clean slab, with the search for lower states, in the DFT code (108 atoms): 113 s on one H100.", "r²SCAN+rVV10 states of a free atom in the DFT code (1 atoms): 113 s on 8 vCPUs (AMD EPYC).", "r²SCAN+rVV10 single points for the adatom's vibrations in the DFT code, 6 runs (109 atoms): 34 to 81 s each on one H100.", "PBEsol relaxation of a bulk metal in the DFT code (2 atoms): 9 s on 8 vCPUs (AMD EPYC).", "PBEsol relaxation of a clean slab, 2 runs (108 atoms): 11 to 28 s each on one H100.", "PBEsol single point of a clean slab, with the search for lower states, in the DFT code (108 atoms): 26 s on one H100.", "PBEsol states of a free atom in the DFT code (1 atoms): 70 s on 8 vCPUs (AMD EPYC).", "PBEsol points that settle a saddle, and its search for lower states, in the DFT code, 3 runs (109 atoms): 39 to 46 s each on one H100.", "PBEsol points that settle a minimum, and its search for lower states, in the DFT code, 3 runs (109 atoms): 36 to 39 s each on one H100.", "RPBE relaxation of a bulk metal in the DFT code (2 atoms): 9 s on 8 vCPUs (AMD EPYC).", "RPBE relaxation of a clean slab, 2 runs (108 atoms): 13 to 44 s each on one H100.", "RPBE single point of a clean slab, with the search for lower states, in the DFT code (108 atoms): 28 s on one H100.", "RPBE states of a free atom in the DFT code (1 atoms): 39 s on 8 vCPUs (AMD EPYC).", "RPBE points that settle a saddle, and its search for lower states, in the DFT code, 3 runs (109 atoms): 46 to 56 s each on one H100.", "RPBE points that settle a minimum, and its search for lower states, in the DFT code, 3 runs (109 atoms): 34 to 47 s each on one H100."]}